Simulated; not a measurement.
{"material": "Pt₂Si on 3C-SiC(110)", "family": "contacts to silicon carbide", "design": {"semiconductor": "3C-SiC", "face": "(110)", "contact": "Pt2Si"}, "name": "Pt₂Si on 3C-SiC(110)", "semiconductor": "3C-SiC", "semiconductor_face": "(110)", "contact": "Pt2Si", "contact_structure": "ThH₂ type", "contact_space_group": "I4/mmm", "spin": "none, so any magnetic order is left out", "terminating_element": null, "segregated_element": null, "method": "Periodic cells of alternating semiconductor and contact, each with two interfaces and its own orientation of the contact, which takes the strain. The learned potential PET-MAD chose each cell's endings and arrangement. Our DFT code then relaxed all but the semiconductor's middle in r²SCAN (PAW, 480 eV). A barrier joins r²SCAN's Fermi level to the bulk's HSE06 band edges through the electrostatic potential in that middle, with spin–orbit coupling in the valence edge. It and the interface energy are means of the cell's two interfaces. The interface energy is against the bulk semiconductor and the strained contact, whose strain energy is the learned potential's, at the chemical potentials given, which are in the middle of any range that is left free, and against the pure element for any added atoms. That with no reservoir has each cell at the potentials that favour it least, of those that the two crystals allow. A relaxation has settled once its forces are under 0.12 eV/Å and the next step promises under 0.03 eV, or once they are under 0.35 eV/Å and two steps have gained under 0.03 eV.", "check_against_measurements": {"summary": "This method failed its comparison with measurements on such contacts. Against 8 published barriers of cleanly laid or reacted contacts on bare 6H-SiC, it was 0.39 eV off (root mean square), and 0.18 eV too high on average. Seven more, on oxygen-covered 3C-SiC, were 0.71 eV too low. Over all 15, the difference between two contacts was 0.51 eV off, which is worse than the 0.41 eV of predicting none, and had the right sign in only 12 of 23 pairs that differ by 0.2 eV or more. Most compounds, and interface energies, are unchecked. The calculated gaps are 0.11 to 0.14 eV under the measured ones in Hara's thesis (Kyoto University). So these values are this method's, and aren't known to be a real contact's.", "properties": {}}, "notes": ["with one cell, the barrier is that of the arrangement found, and another search could give a different one", "every interface is clean and at 0 K; the search lets the outer 3 to 4 Å of each crystal mix, which for a reactive metal can take up most or all of the contact, as that may be only 11 Å thick", "the search is short and can miss the lowest arrangement, and the barriers have no image lowering or band bending", "the k-mesh is shifted to leave out the zone's centre, so states at a band's very edge aren't sampled; a negative barrier means that the Fermi level lies in the band, and its size is rough", "VASP supplied the band edges' small steps from the k-mesh to the true extrema, and the spin–orbit shift"], "caution": "Some of these results are doubtful; see the notes after them.", "electron_barrier_eV": 0.43, "hole_barrier_eV": 1.8, "hse06_band_gap_eV": 2.22, "interface_energy_J_per_m2": 1.66, "interface_energy_with_no_reservoir_J_per_m2": 1.96, "values_are": "means over the cells", "cells_without_a_result": 0, "barrier_standard_error_eV": 0.27, "barrier_standard_error_is": "from the 0.27 eV by which such a contact's cells usually scatter", "chemical_potentials_against_the_elements_eV": {"Si": -0.36, "C": -0.36, "Pt": -0.98}, "cells": [{"contact_face": "(110)", "contact_strains_percent": [4.1, 3.3], "area_angstrom2": 53.6, "formula": "C54Pt29Si74", "electron_barrier_eV": 0.43, "hole_barrier_eV": 1.8, "interface_energy_J_per_m2": 1.66, "k_mesh": [6, 4, 1], "largest_force_eV_per_angstrom": 0.064, "relaxation_settled": true, "thickest_mixed_layer_angstrom": 0.0, "contact_atoms": 47, "contact_atoms_over_3.6_angstrom_from_the_semiconductors": 30, "structure_from_the_learned_potential": {"lattice_angstrom": [[-6.157, 0.0, 0.0], [-3.079, -8.707, 0.0], [-1.607, 1.731, 35.781]], "species": ["Si", "Si", "Si", "Pt", "Pt", "Pt", "Pt", "Pt", "Si", "Si", "Si", "Pt", "Si", "Si", "Si", "C", "Si", "C", "C", "C", "C", "Si", "Si", "Si", "C", "Si", "C", "Si", "Si", "C", "Si", "C", "C", "Si", "C", "C", "C", "C", "C", "Si", "Si", "Si", "Si", "Si", "C", "Si", "C", "Si", "C", "Si", "C", "Si", "C", "Si", "C", "Si", "C", "Si", "C", "Si", "C", "Si", "C", "Si", "C", "Si", "C", "Si", "C", "Si", "C", "Si", "C", "Si", "C", "Si", "C", "Si", "C", "Si", "C", "Si", "C", "Si", "C", "Si", "C", "Si", "C", "Si", "C", "Si", "C", "Si", "C", "Si", "C", "Si", "C", "Si", "C", "Si", "C", "Si", "C", "Si", "C", "Si", "C", "C", "Si", "Si", "Si", "C", "C", "C", "C", "Si", "Si", "C", "Si", "Si", "Pt", "Si", "Si", "Si", "Pt", "Pt", "Pt", "Pt", "Si", "Si", "Si", "Pt", "Pt", "Pt", "Pt", "Pt", "Pt", "Si", "Si", "Si", "Pt", "Pt", "Pt", "Pt", "Pt", "Pt", "Si", "Si", "Si", "Pt", "Pt", "Pt", "Pt", "Pt", "Pt"], "cartesian_positions_angstrom": [[-2.98, -2.493, -15.753], [-6.107, -5.564, -15.582], [-3.059, -8.368, -15.615], [-1.611, -0.915, -14.475], [-4.694, -6.863, -13.917], [-1.557, -3.494, -13.867], [-4.492, -3.171, -13.829], [-7.933, -7.38, -13.763], [-3.13, -5.081, -13.248], [-5.986, -4.84, -13.164], [-6.198, -8.708, -13.028], [-6.168, -0.753, -12.272], [-1.619, -2.286, -11.714], [-4.546, -2.228, -11.639], [-4.639, -6.564, -11.489], [-3.071, -1.092, -11.499], [-7.714, -6.569, -11.506], [-6.166, -5.494, -11.439], [-3.101, -5.506, -11.431], [-1.545, -3.259, -10.066], [-4.628, -3.258, -10.047], [-9.219, -8.695, -10.041], [-3.085, -4.348, -10.0], [-6.168, -4.338, -10.0], [-4.628, -7.657, -9.979], [-3.078, -0.026, -9.969], [-7.674, -7.635, -9.973], [-1.54, -2.178, -8.496], [-4.62, -2.179, -8.482], [-6.157, -1.097, -8.504], [-4.618, -6.525, -8.456], [-6.156, -5.429, -8.461], [-3.078, -5.433, -8.46], [-7.692, -6.522, -8.452], [-3.081, -1.106, -8.451], [-1.537, -3.262, -6.945], [-4.619, -3.263, -6.937], [-4.619, -7.622, -6.93], [-7.696, -7.622, -6.927], [-3.079, -8.709, -6.942], [-6.157, -8.712, -6.918], [-3.078, -4.348, -6.923], [-6.156, -4.35, -6.922], [-7.697, -6.531, -5.385], [-6.157, -1.087, -5.399], [-4.617, -6.53, -5.386], [-3.078, -1.091, -5.385], [-4.619, -2.176, -5.39], [-6.157, -5.442, -5.388], [-1.538, -2.177, -5.392], [-3.078, -5.44, -5.388], [-6.157, -4.354, -3.848], [-7.696, -7.619, -3.848], [-3.079, -4.354, -3.848], [-4.618, -7.619, -3.848], [-3.079, 0.0, -3.848], [-4.618, -3.265, -3.848], [0.0, 0.0, -3.848], [-1.539, -3.265, -3.848], [-4.618, -2.177, -2.309], [-6.157, -5.442, -2.309], [-1.539, -2.177, -2.309], [-3.079, -5.442, -2.309], [-4.618, -6.531, -2.309], [-3.079, -1.088, -2.309], [-7.696, -6.531, -2.309], [-6.157, -1.088, -2.309], [-3.079, 0.0, -0.77], [-4.618, -3.265, -0.77], [0.0, 0.0, -0.77], [-1.539, -3.265, -0.77], [-3.079, -4.354, -0.77], [-4.618, -7.619, -0.77], [-6.157, -4.354, -0.77], [-7.696, -7.619, -0.77], [-4.618, -6.531, 0.77], [-3.079, -1.088, 0.77], [-7.696, -6.531, 0.77], [-6.157, -1.088, 0.77], [-1.539, -2.177, 0.77], [-3.079, -5.442, 0.77], [-4.618, -2.177, 0.77], [-6.157, -5.442, 0.77], [-3.079, -4.354, 2.309], [-4.618, -7.619, 2.309], [-6.157, -4.354, 2.309], [-7.696, -7.619, 2.309], [0.0, 0.0, 2.309], [-1.539, -3.265, 2.309], [-3.079, 0.0, 2.309], [-4.618, -3.265, 2.309], [-1.539, -2.177, 3.848], [-3.079, -5.442, 3.848], [-4.618, -2.177, 3.848], [-6.157, -5.442, 3.848], [-7.696, -6.531, 3.848], [-6.157, -1.088, 3.848], [-4.618, -6.531, 3.848], [-3.079, -1.088, 3.848], [0.003, 0.0, 5.396], [-1.539, -3.259, 5.38], [-3.082, 0.0, 5.394], [-4.618, -3.26, 5.39], [-6.158, -4.354, 5.376], [-7.696, -7.625, 5.423], [-3.077, -4.353, 5.374], [-4.618, -7.637, 5.377], [-4.616, -6.553, 6.896], [-3.088, -5.478, 6.893], [-6.145, -5.476, 6.898], [-1.54, -2.162, 6.91], [-4.619, -2.168, 6.927], [-7.695, -6.531, 6.99], [-6.151, -1.08, 6.959], [-3.087, -1.08, 6.956], [-1.541, -3.303, 8.343], [-4.616, -3.324, 8.372], [-3.069, -4.383, 8.391], [-6.166, -4.382, 8.402], [-4.615, -7.639, 8.422], [-3.01, -0.072, 8.55], [-0.071, -0.088, 8.566], [-7.701, -7.319, 9.314], [-4.628, -6.671, 10.016], [-4.559, -2.704, 10.13], [-1.549, -2.868, 10.166], [-6.28, -5.138, 10.631], [-3.002, -5.095, 10.635], [-3.041, -1.02, 10.725], [-6.176, -1.099, 10.725], [-7.747, -6.695, 11.924], [-4.656, -3.921, 12.236], [-1.524, -0.817, 12.594], [-6.306, -8.111, 13.318], [-3.038, -5.222, 13.441], [-6.088, -2.328, 13.481], [-3.165, -2.312, 13.465], [-2.992, -8.047, 13.423], [-6.255, -5.27, 13.429], [-1.555, -3.747, 14.831], [-4.642, -0.847, 14.849], [-4.639, -6.634, 14.74], [-3.106, -2.327, 16.221], [-3.12, -8.098, 16.166], [-6.165, -5.191, 16.183], [-3.122, -5.206, 16.21], [-6.164, -2.308, 16.236], [-6.158, -8.084, 16.032], [-7.731, -6.641, 17.502], [-4.639, -3.738, 17.636], [-1.557, -0.872, 17.509], [-3.095, -5.254, 19.006], [-6.229, -2.244, 19.032], [-6.157, -8.101, 18.686], [-3.152, -8.102, 18.927], [-6.173, -5.18, 18.934], [-3.067, -2.349, 19.005]]}, "structure_relaxed_in_r2scan": {"lattice_angstrom": [[-6.157, 0.0, 0.0], [-3.079, -8.707, 0.0], [-1.638, 1.719, 35.811]], "species": ["Si", "Si", "Si", "Pt", "Pt", "Pt", "Pt", "Pt", "Si", "Si", "Si", "Pt", "Si", "Si", "Si", "C", "Si", "C", "C", "C", "C", "Si", "Si", "Si", "C", "Si", "C", "Si", "Si", "C", "Si", "C", "C", "Si", "C", "C", "C", "C", "C", "Si", "Si", "Si", "Si", "Si", "C", "Si", "C", "Si", "C", "Si", "C", "Si", "C", "Si", "C", "Si", "C", "Si", "C", "Si", "C", "Si", "C", "Si", "C", "Si", "C", "Si", "C", "Si", "C", "Si", "C", "Si", "C", "Si", "C", "Si", "C", "Si", "C", "Si", "C", "Si", "C", "Si", "C", "Si", "C", "Si", "C", "Si", "C", "Si", "C", "Si", "C", "Si", "C", "Si", "C", "Si", "C", "Si", "C", "Si", "C", "Si", "C", "C", "Si", "Si", "Si", "C", "C", "C", "C", "Si", "Si", "C", "Si", "Si", "Pt", "Si", "Si", "Si", "Pt", "Pt", "Pt", "Pt", "Si", "Si", "Si", "Pt", "Pt", "Pt", "Pt", "Pt", "Pt", "Si", "Si", "Si", "Pt", "Pt", "Pt", "Pt", "Pt", "Pt", "Si", "Si", "Si", "Pt", "Pt", "Pt", "Pt", "Pt", "Pt"], "cartesian_positions_angstrom": [[-2.93, -2.495, -15.747], [-6.086, -5.586, -15.58], [-2.958, -8.468, -15.612], [-1.647, -0.87, -14.525], [-4.706, -6.878, -13.915], [-1.52, -3.442, -13.818], [-4.421, -3.231, -13.799], [-7.979, -7.388, -13.747], [-3.025, -5.147, -13.256], [-5.986, -4.869, -13.184], [-6.26, -8.752, -13.074], [-6.162, -0.762, -12.259], [-1.628, -2.271, -11.697], [-4.54, -2.239, -11.639], [-4.628, -6.547, -11.5], [-3.082, -1.073, -11.49], [-7.718, -6.566, -11.492], [-6.166, -5.493, -11.444], [-3.089, -5.504, -11.422], [-1.549, -3.253, -10.06], [-4.627, -3.256, -10.045], [-9.221, -8.698, -10.036], [-3.085, -4.349, -10.001], [-6.172, -4.34, -10.005], [-4.626, -7.656, -9.988], [-3.077, -0.024, -9.961], [-7.675, -7.64, -9.961], [-1.542, -2.177, -8.496], [-4.62, -2.179, -8.484], [-6.157, -1.098, -8.501], [-4.618, -6.523, -8.466], [-6.157, -5.429, -8.461], [-3.078, -5.434, -8.457], [-7.692, -6.522, -8.452], [-3.08, -1.105, -8.445], [-1.536, -3.266, -6.944], [-4.62, -3.266, -6.936], [-4.621, -7.622, -6.933], [-7.695, -7.621, -6.923], [-3.078, -8.709, -6.945], [-6.158, -8.717, -6.919], [-3.079, -4.352, -6.924], [-6.156, -4.354, -6.924], [-7.699, -6.531, -5.385], [-6.158, -1.088, -5.397], [-4.616, -6.533, -5.39], [-3.078, -1.091, -5.381], [-4.618, -2.178, -5.393], [-6.156, -5.444, -5.385], [-1.539, -2.179, -5.396], [-3.079, -5.439, -5.385], [-6.157, -4.354, -3.848], [-7.696, -7.619, -3.848], [-3.079, -4.354, -3.848], [-4.618, -7.619, -3.848], [-3.079, 0.0, -3.848], [-4.618, -3.265, -3.848], [0.0, 0.0, -3.848], [-1.539, -3.265, -3.848], [-4.618, -2.177, -2.309], [-6.157, -5.442, -2.309], [-1.539, -2.177, -2.309], [-3.079, -5.442, -2.309], [-4.618, -6.531, -2.309], [-3.079, -1.088, -2.309], [-7.696, -6.531, -2.309], [-6.157, -1.088, -2.309], [-3.079, 0.0, -0.77], [-4.618, -3.265, -0.77], [0.0, 0.0, -0.77], [-1.539, -3.265, -0.77], [-3.079, -4.354, -0.77], [-4.618, -7.619, -0.77], [-6.157, -4.354, -0.77], [-7.696, -7.619, -0.77], [-4.618, -6.531, 0.77], [-3.079, -1.088, 0.77], [-7.696, -6.531, 0.77], [-6.157, -1.088, 0.77], [-1.539, -2.177, 0.77], [-3.079, -5.442, 0.77], [-4.618, -2.177, 0.77], [-6.157, -5.442, 0.77], [-3.079, -4.354, 2.309], [-4.618, -7.619, 2.309], [-6.157, -4.354, 2.309], [-7.696, -7.619, 2.309], [0.0, 0.0, 2.309], [-1.539, -3.265, 2.309], [-3.079, 0.0, 2.309], [-4.618, -3.265, 2.309], [-1.539, -2.177, 3.848], [-3.079, -5.442, 3.848], [-4.618, -2.177, 3.848], [-6.157, -5.442, 3.848], [-7.696, -6.531, 3.848], [-6.157, -1.088, 3.848], [-4.618, -6.531, 3.848], [-3.079, -1.088, 3.848], [0.003, 0.004, 5.395], [-1.54, -3.26, 5.376], [-3.084, 0.003, 5.398], [-4.617, -3.258, 5.384], [-6.157, -4.351, 5.381], [-7.697, -7.621, 5.416], [-3.08, -4.352, 5.382], [-4.619, -7.632, 5.374], [-4.619, -6.542, 6.895], [-3.089, -5.468, 6.895], [-6.147, -5.467, 6.894], [-1.542, -2.17, 6.911], [-4.62, -2.175, 6.93], [-7.696, -6.524, 6.98], [-6.153, -1.081, 6.949], [-3.087, -1.083, 6.951], [-1.542, -3.299, 8.345], [-4.622, -3.32, 8.382], [-3.068, -4.376, 8.411], [-6.173, -4.374, 8.408], [-4.62, -7.632, 8.421], [-3.003, -0.075, 8.534], [-0.072, -0.07, 8.529], [-7.695, -7.343, 9.269], [-4.628, -6.716, 10.064], [-4.624, -2.726, 10.145], [-1.528, -2.873, 10.178], [-6.274, -5.158, 10.646], [-2.985, -5.181, 10.644], [-3.08, -1.023, 10.709], [-6.12, -0.991, 10.707], [-7.693, -6.793, 11.869], [-4.606, -4.014, 12.158], [-1.526, -0.956, 12.528], [-6.227, -8.152, 13.302], [-3.019, -5.358, 13.434], [-6.045, -2.422, 13.446], [-3.128, -2.441, 13.449], [-2.952, -8.198, 13.331], [-6.221, -5.308, 13.431], [-1.532, -3.837, 14.854], [-4.591, -0.934, 14.803], [-4.609, -6.74, 14.73], [-3.08, -2.406, 16.227], [-3.089, -8.189, 16.087], [-6.133, -5.286, 16.196], [-3.084, -5.294, 16.213], [-6.123, -2.406, 16.233], [-6.131, -8.185, 16.037], [-7.69, -6.733, 17.492], [-4.61, -3.823, 17.638], [-1.5, -0.977, 17.495], [-3.062, -5.312, 19.011], [-6.162, -2.33, 19.06], [-6.066, -8.152, 18.691], [-3.101, -8.157, 18.85], [-6.15, -5.251, 18.977], [-3.07, -2.37, 19.025]]}}], "notes_on_the_results": {"notes": ["the search could add or remove atoms at the chemical potentials given, as if from a reservoir, and the interface energy includes what that gained; had the two crystals been their only source, with pure elements left over, the same cells would give 1.96 J/m², or less if those elements reacted in turn", "the learned potential has this contact's own cell up to 4% from r²SCAN's, so its choice of cells, and the strain energy that the interface energy rests on, are less sure"]}, "run_times": ["structure search with the learned potential PET-MAD (157 atoms): 839 s on 16 vCPUs (AMD EPYC).", "r²SCAN relaxation in our DFT code (157 atoms): 242 s on 16 vCPUs (Intel Xeon).", "r²SCAN single point in our DFT code (157 atoms): 732 s on 16 vCPUs (Intel Xeon)."]}